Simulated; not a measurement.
{"formula": "TaCoAu2", "space_group": "P4mm", "property": "magnetic ground state among collinear orders", "method": {"name": "r²SCAN", "program": "dft", "known_error": "On metals of V to Ni other than oxides and halides in our tests, it told rightly whether a magnet has a net moment or is an antiferromagnet in 82 of 96, made strong magnets' net moments 14% too large on average, and gave moments to 13 of 22 that have no magnetic order. Its competing phases and elements may have used any of our builds. Put on one zero, their energies agreed within 0.13 meV per atom in nine of ten, but about one magnetic run in fifty ended in another state."}, "notes": ["The moments are spins alone, and a site's is that within a sphere whose radius is about 0.4 of its atom's shortest bond.", "The values with spin–orbit coupling rest on a further run, with no atom moved and the spins started along c. All the others leave it out.", "r²SCAN puts the magnetic metals Cr, Fe and Co too low in energy beside many of their compounds, so one that has been made can seem unstable, most of all where that element is among its competing phases.", "Plain r²SCAN's moments in the antiferromagnetic metals that we tested were about right where the measured ones are large, but 1 to 2 μB too high where those are about 2 μB or less. Plain r²SCAN also gives moments, small or large, to many metals that have no magnetic order."], "caution": "Some of these results are doubtful; see the notes after them.", "values": {"magnetic_order": "antiferromagnetic", "kind_of_order_is_decided_in_this_method": true, "net_moment_μB_per_formula_unit": 0.0, "site_moments_μB": {"Co": [1.79, -1.79]}, "with_spin_orbit": {"sizes_of_spin_moments_μB": {"Co": 1.79}}, "without_it_on_the_same_k_points": {"sizes_of_spin_moments_μB": {"Co": 1.79}}, "list_of_orders": [{"order": "the ground state's order (spins opposed in all of the Co–Co pairs at 3.21 Å and none at 6.20 Å)", "energy_meV_per_magnetic_atom": -23}, {"order": "spins opposed in all of the Co–Co pairs at 3.21 Å and all at 6.20 Å", "energy_meV_per_magnetic_atom": -6.7}, {"order": "parallel spins", "energy_meV_per_magnetic_atom": 0}, {"order": "spins opposed in half of the Co–Co pairs at 3.21 Å and all at 6.20 Å", "energy_meV_per_magnetic_atom": 5.1}]}, "structure": {"cell": {"a": 3.215, "c": 6.188}, "sites": [["Ta", "1a", 0, 0, 0], ["Co", "1b", 0.5, 0.5, 0.2128], ["Au", "1a", 0, 0, 0.4545], ["Au", "1b", 0.5, 0.5, 0.7328]], "relaxed_in": "r²SCAN", "starting_structure": "a calculated one from the Alexandria database"}, "ground_state": {"method": "r²SCAN", "program": "dft", "energy_above_hull_meV_per_atom": 89}, "notes_on_the_results": {"notes": ["By their coarse meshes of k-points, the list's energies can be several meV off.", "Spins are opposed in all of the Co–Co pairs at 3.22 Å and in none at 4.55 Å. The spins form alternating (110) layers, 2.3 Å apart.", "This is the lowest state found from 11 collinear starts. The list's distances and energies, per Co, are from rougher runs with fewer k-points, on the structure relaxed from parallel spins. With the two compared states relaxed and with the full k-points, this state lies 26 meV per Co below parallel spins. The list leaves out further states, from +11.9 up."]}}